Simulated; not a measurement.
{"formula": "C3H4BN2Cl3", "space_group": "P-1", "property": "point defect", "of": {"defect": "F on Cl's site", "site": ["Cl", "2i", 0.2942, 0.6513, 0.2042]}, "method": {"name": "r²SCAN+rVV10 supercell at one k-point, searched from several starting structures in PBEsol, corrected for its size, and set against HSE06's band edges", "program": "VASP 6.6.1, with our DFT code for the band edges and the permittivity, and pydefect 0.10.1 for the correction"}, "notes": ["Charges from +2 to −2 were calculated, in a supercell of 78 atoms whose images lie 10.6 Å apart. There, at one mean-value k-point, away from Γ, VASP relaxed 16 defect structures with PBEsol, and then, with r²SCAN+rVV10, the best at each charge that the defect held. A relaxation stops, often at its first step in the second functional, once it is predicted to gain under 4 meV more in the first or 8 meV in the second, and that gain is counted. One that runs out of steps may have up to 50 meV left. The size correction (after Kumagai and Oba) uses a static permittivity of 3.2 to 4.1 by axis. Of three sites it is on the one that is lowest at a charge of 0, by 0.04 and 0.07 eV in PBEsol. Its other charges were started only there, and on another site its levels may differ.", "An electron that might trap itself beside it wasn't sought. Only the nearest neighbours are listed, so longer bonds may be left out. HSE06 often makes so wide a gap too narrow, by a few tenths of an eV or, in the widest, by over 2 eV, so levels may lie further from one edge or both than is given, and one just inside the true gap may be missed. The edges' error also passes into the formation energies of charged states, and of those with a shallow or localised carrier.", "The remaining notes are on the crystal's structure and ground state.", "In a crystal of molecules, the gap in r²SCAN+rVV10 was typically 35 to 45% narrower than by G₀W₀ in our tests."], "caution": "Some of these results are doubtful; see the notes after them.", "values": {"host_band_gap_eV": 5.69, "stable_charges": [0], "transition_levels": [], "formation_energy_with_fermi_level_at_valence_band_top_eV": {"0": 0.17}, "formation_energy_with_fermi_level_in_mid_gap_eV": 0.17, "growth_for_these_energies": {"chemical_potentials_from_elements_at_0_K_eV": {"F": -3.19, "Cl": -0.71}, "in_equilibrium_with": ["the phases into which the crystal would decompose, in its place", "solid BN from the Materials Project", "solid NH₄Cl from the Materials Project", "solid BNH₃Cl₃ (structure by analogy)", "solid BNH₃F₃ from the Materials Project"]}}, "structure": {"cell": {"a": 5.986, "b": 7.166, "c": 8.467, "alpha": 84.48, "beta": 80.77, "gamma": 71.25}, "sites": [["C", "2i", 0.0252, 0.1388, 0.3188], ["C", "2i", 0.0538, 0.6624, 0.6693], ["C", "2i", 0.3006, 0.74, 0.7969], ["H", "2i", 0.0198, 0.4324, 0.382], ["H", "2i", 0.1263, 0.0414, 0.7898], ["H", "2i", 0.1768, 0.0269, 0.3588], ["H", "2i", 0.4476, 0.7313, 0.8589], ["B", "2i", 0.402, 0.3688, 0.7608], ["N", "2i", 0.1318, 0.9051, 0.7619], ["N", "2i", 0.2573, 0.5884, 0.7419], ["Cl", "2i", 0.2551, 0.251, 0.9363], ["Cl", "2i", 0.2942, 0.6513, 0.2042], ["Cl", "2i", 0.4097, 0.2437, 0.5769]], "relaxed_in": "r²SCAN+rVV10", "starting_structure": "a measured one from the Crystallography Open Database"}, "ground_state": {"method": "r²SCAN+rVV10", "program": "our DFT code", "energy_above_hull_meV_per_atom": 143, "magnetic_order": "none"}, "notes_on_the_results": {"notes": ["Aligned by the mean electrostatic potential, HSE06's valence-band top lies 0.47 eV below r²SCAN+rVV10's, and its conduction-band bottom 0.45 eV above r²SCAN+rVV10's, whose gap is 4.78 eV with the supercell's settings. Unless it is said below, a deep level stays put while those edges move, so its depth changes by that edge's shift.", "The defect is neutral at every Fermi level, with no level in the gap.", "At a charge of 0, it has 1 B at 1.38 Å, where Cl had 1 B at 1.85 Å, and lies 0.4 Å off the site.", "By these energies the crystal can't form from Cl₂, H₂ and N₂ at 1000 K and 1 bar (−1.20 eV for Cl, −0.71 eV for H and −1.03 eV for N), so, of the growths that its competing phases allow, the one that needs the least of those gases is taken, whether or not it is the best. These energies put the crystal 141 meV per atom above its competing phases of other formulas, so it is taken as level with them, which narrows the chemical potentials' range or fixes them.", "No growth is in equilibrium with so unstable a crystal. Its own atoms' chemical potentials are on average 0.14 eV higher than those that are used, and one element's may be many times that, which would shift the formation energies, but not the levels."], "on_the_method": {"known_error": "This sort of defect wasn't checked systematically, but donors' levels deeper than 0.1 eV were 0.4 eV from measured ones on average, and anion vacancies' 0.6 eV; formation energies were 0.5 eV off for Schottky and Frenkel pairs, nearly all in halides, and a like calculation of neutral oxygen vacancies was 0.8 eV off."}}, "run_times": {"this_property": ["Our DFT code, r²SCAN single point (26 atoms, 32 k-points): 13 s on 4 vCPUs (AMD EPYC).", "Our DFT code, r²SCAN single point (26 atoms, 140 k-points): 17 s on 16 vCPUs (AMD EPYC).", "Our DFT code, r²SCAN single point with band energies, 4 runs (26 atoms): from 7 s (32 k-points, bands at 31 k-points) to 13 s (32 k-points, bands at 131 k-points) on 16 vCPUs, summing to 38 s.", "Our DFT code, HSE06 single point with band energies (26 atoms, 18 k-points, bands at 2 k-points): 1.8 min on 16 vCPUs (Intel Xeon).", "Our DFT code, r²SCAN DFPT Γ-point phonons, permittivity and Born charges with their ground state (26 atoms, 32 k-points, further k-points of its own for the field's response): 63 s on 16 vCPUs (Intel Xeon).", "pydefect, finite-size charge corrections, 11 runs: 2 to 3 s each on 4 vCPUs (AMD EPYC), summing to 23 s.", "Its runs, timed or not, include those on the perfect crystal, and any on an element, but not those behind its hull of competing phases."]}}